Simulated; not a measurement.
{"formula": "CoSi2", "space_group": "Fm-3m", "property": "relaxed structure and ground state", "method": {"name": "vdW-DF3-opt2", "program": "VASP 6.6.1", "in_general": "The crystal is relaxed with density functional theory in VASP, a plane-wave PAW code, using vdW-DF3-opt2, a nonlocal van der Waals functional, with spin. DFT starts from a learned potential's guess (PET-MAD or PET-OMat) where that lies near the starting structure, and from the starting structure too where the guess goes far. A few collinear magnetic orders are tried wherever a moment survives, and the relaxation keeps the starting symmetry unless such an order lowers it. All this is at 0 K, for perfectly ordered crystals, without zero-point energy, spin–orbit coupling or a Hubbard U. VASP gives the energies, forces and stresses, and our own optimiser moves the atoms and the cell, with the stress corrected for the finite cutoff."}, "values": {"volume_Å3_per_atom": 12.71, "density_g_per_cm3": 5.01, "formation_energy_eV_per_atom": -0.471, "band_gap_eV": 0.0, "magnetic_order": "none"}, "structure": {"cell": {"a": 5.342}, "sites": [["Co", "4a", 0, 0, 0], ["Si", "8c", 0.25, 0.25, 0.25]], "relaxed_in": "vdW-DF3-opt2", "starting_structure": "a measured one from the Crystallography Open Database", "before_relaxation": {"space_group": "Fm-3m", "cell": {"a": 5.365}, "sites": [["Co", "4a", 0, 0, 0], ["Si", "8c", 0.25, 0.25, 0.25]]}}, "measured": ["Measured at an unlisted temperature: a = 5.365 Å (Comptes Rendus Hebdomadaires des Seances de l'Academie des Sciences 231, 626, 1950; COD 1008148). The relaxed volume is 1.3% smaller."], "notes_on_the_results": {"notes": ["Relaxed CoSi₂: space group Fm-3m, 3 atoms in the primitive cell, 12.71 Å³ per atom, 5.01 g/cm³", "Neighbours: Co has 8 Si at 2.31 Å [cube]. Si has 4 Co at 2.31 Å and 6 Si at 2.67 Å. The shortest Co–Co distance is 3.78 Å.", "Formation energy: −0.471 eV per atom, from ferromagnetic hcp Co (space group P6_3/mmc) and Si (space group Fd-3m).", "Magnetism: no moments. No lower state came from starting with parallel spins.", "Band gap (vdW-DF3-opt2): none, so it is a metal. The density of states at the Fermi level, averaged over about 0.1 eV, is 0.34 per eV per atom."]}, "run_times": {"this_calculation": ["VASP, vdW-DF3-opt2 single point, 4 runs (3 atoms, light settings): from 12 s (5×5×5 k-mesh, spin-polarised) to 18 s (9×9×9 k-mesh, spin-polarised) on 16 vCPUs (AMD EPYC), summing to 63 s.", "The learned potential PET-OMat, finite-difference Hessian to precondition DFT's relaxation, 2 runs (3 atoms): 9 s each on 4 vCPUs (AMD EPYC).", "VASP, vdW-DF3-opt2 relaxation, 2 runs (3 atoms, 3 steps): 30 s (8×8×8 k-mesh) and 72 s (14×14×14 k-mesh) on 16 vCPUs (AMD EPYC).", "VASP, vdW-DF3-opt2 single point with band energies (3 atoms, 11×11×11 k-mesh, bands at 108 k-points): 21 s on 16 vCPUs (AMD EPYC).", "Together these used 51 vCPU-minutes."]}}